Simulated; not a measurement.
{"formula": "Ni4GeSi3", "space_group": "P2_1/m", "property": "phonon spectrum", "method": {"name": "harmonic phonons by finite displacements in r²SCAN", "program": "The DFT code for the forces and phonopy 4.13 for the interpolation, with our own scripts for the force constants and sums", "known_error": "In our tests on crystals that r²SCAN makes metals without moments, the entropy at 298 K was typically 2% from the measured one and at worst 13% too low (13 crystals), the highest optical frequency at Γ, without any longitudinal shift, typically 4% and at worst 14% (14), and the zone's boundary wasn't tested."}, "notes": ["The force constants are from frozen waves at 10 distinct wavevectors, on a superlattice that is at least 12 Å across.", "The k-mesh stands for a supercell 45 Å across, and not the 48 or more that we aim at in a metal, to keep within our limits on one calculation's memory and time.", "The electrons are smeared by 0.15 eV, which weakens any anomaly that comes from the Fermi surface.", "The sums over the modes are given whether or not the crystal survives to each temperature, and leave out anharmonicity, thermal expansion and the electrons' part.", "The k-points can move a metal's low modes far: in our tests a denser mesh raised one by half in one metal, and made a large imaginary one real in another.", "An instability that the Fermi surface causes between the calculated wavevectors could be missed, as could a weak one to a uniform strain.", "The Debye temperature is that of a Debye spectrum with the same mean frequency, and can lie far from the usual one, which rests on the sound waves.", "The dispersion's lines are in the reciprocal axes of the conventional cell, and run from Γ up to the wave that doubles the primitive cell. A point with * is interpolated, which is least sure for the lowest branches, and can make a real mode imaginary.", "Wavevectors q are in the reciprocal axes of the conventional cell."], "structure": {"cell": {"a": 5.175, "b": 3.358, "c": 11.275, "beta": 90.07}, "sites": [["Ni", "2e", 0.0057, 0.25, 0.0925], ["Ni", "2e", 0.0125, 0.25, 0.592], ["Ni", "2e", 0.4964, 0.25, 0.6533], ["Ni", "2e", 0.5126, 0.25, 0.1521], ["Ge", "2e", 0.1838, 0.25, 0.2921], ["Si", "2e", 0.183, 0.25, 0.7939], ["Si", "2e", 0.6801, 0.25, 0.9586], ["Si", "2e", 0.6818, 0.25, 0.4604]], "relaxed_in": "r²SCAN", "starting_structure": "an ordered model of a disordered alloy, made by putting other elements into a structure from the Materials Project or the Crystallography Open Database and relaxing it with the learned potential PET-OMat"}, "values": {"has_imaginary_modes": false, "highest_frequency_cm-1": 402, "optical_frequencies_at_gamma_cm-1": [98, 102, 115, 123, 143, 149, 162, 165, 174, 176, 180, 186, 188, 194, 200, 201, 210, 220, 221, 223, 227, 242, 251, 256, 258, 274, 284, 286, 296, 299, 300, 300, 311, 319, 325, 325, 328, 328, 335, 371, 375, 389, 393, 401, 402], "frequencies_at_zone_boundary_cm-1": {"q = (0, 0, 1/2)": [55, 59, 64, 66, 85, 86, 123, 137, 159, 164, 166, 173, 175, 185, 186, 189, 193, 194, 211, 218, 223, 224, 224, 232, 233, 242, 248, 265, 274, 286, 292, 293, 298, 299, 299, 311, 321, 325, 325, 325, 328, 335, 370, 375, 394, 394, 400, 400], "q = (1/2, 0, 1/2)": [113, 116, 120, 121, 122, 124, 131, 133, 143, 152, 155, 160, 163, 169, 169, 171, 193, 194, 202, 205, 226, 226, 233, 236, 241, 243, 246, 247, 268, 272, 281, 289, 299, 302, 304, 315, 317, 318, 319, 320, 325, 337, 372, 376, 382, 388, 398, 400], "q = (1/2, 0, 0)": [114, 117, 118, 118, 124, 128, 136, 137, 141, 151, 152, 153, 166, 166, 170, 170, 182, 200, 214, 216, 222, 226, 231, 231, 236, 243, 245, 247, 267, 274, 284, 286, 296, 304, 309, 312, 317, 318, 319, 321, 324, 337, 371, 377, 381, 387, 396, 400], "q = (0, 1/2, 0)": [115, 115, 130, 130, 138, 138, 155, 155, 161, 161, 175, 175, 185, 185, 190, 190, 196, 196, 206, 206, 211, 211, 226, 226, 232, 232, 251, 251, 266, 266, 284, 284, 293, 293, 296, 296, 348, 348, 363, 363, 369, 369, 376, 376, 383, 383, 385, 385], "q = (1/2, 1/2, 0)": [116, 116, 124, 124, 129, 129, 133, 133, 162, 162, 167, 167, 180, 180, 189, 189, 190, 190, 201, 201, 209, 209, 217, 217, 225, 225, 240, 240, 256, 256, 276, 276, 289, 289, 301, 301, 356, 356, 361, 361, 366, 366, 375, 375, 379, 379, 382, 382], "q = (1/2, 1/2, 1/2)": [120, 120, 122, 122, 125, 125, 135, 135, 161, 161, 170, 170, 180, 180, 188, 188, 194, 194, 199, 199, 206, 206, 213, 213, 224, 224, 240, 240, 260, 260, 274, 274, 288, 288, 302, 302, 356, 356, 360, 360, 367, 367, 375, 375, 379, 379, 381, 381], "q = (0, 1/2, 1/2)": [121, 121, 126, 126, 143, 143, 145, 145, 164, 164, 178, 178, 186, 186, 187, 187, 200, 200, 207, 207, 212, 212, 219, 219, 235, 235, 253, 253, 264, 264, 286, 286, 291, 291, 298, 298, 348, 348, 363, 363, 372, 372, 376, 376, 383, 383, 384, 384]}, "dispersion_cm-1": {"(ζ, 0, 0)": {"ζ = 0": [0, 0, 0, 98, 102, 115, 123, 143, 149, 162, 165, 174, 176, 180, 186, 188, 194, 200, 201, 210, 220, 221, 223, 227, 242, 251, 256, 258, 274, 284, 286, 296, 299, 300, 300, 311, 319, 325, 325, 328, 328, 335, 371, 375, 389, 393, 401, 402], "ζ = 1/4*": [68, 69, 97, 103, 112, 114, 117, 148, 156, 157, 158, 167, 168, 171, 182, 182, 187, 200, 203, 206, 217, 228, 230, 233, 244, 248, 251, 251, 272, 276, 285, 293, 296, 301, 304, 315, 316, 321, 322, 322, 327, 336, 371, 376, 386, 391, 397, 401], "ζ = 1/2": [114, 117, 118, 118, 124, 128, 136, 137, 141, 151, 152, 153, 166, 166, 170, 170, 182, 200, 214, 216, 222, 226, 231, 231, 236, 243, 245, 247, 267, 274, 284, 286, 296, 304, 309, 312, 317, 318, 319, 321, 324, 337, 371, 377, 381, 387, 396, 400]}, "(0, ζ, 0)": {"ζ = 0": [0, 0, 0, 98, 102, 115, 123, 143, 149, 162, 165, 174, 176, 180, 186, 188, 194, 200, 201, 210, 220, 221, 223, 227, 242, 251, 256, 258, 274, 284, 286, 296, 299, 300, 300, 311, 319, 325, 325, 328, 328, 335, 371, 375, 389, 393, 401, 402], "ζ = 1/4*": [94, 97, 99, 107, 127, 129, 137, 144, 146, 158, 161, 166, 176, 178, 191, 196, 200, 203, 204, 207, 212, 217, 223, 224, 227, 243, 252, 258, 269, 269, 284, 291, 293, 295, 304, 308, 330, 335, 348, 351, 354, 358, 370, 374, 383, 388, 389, 394], "ζ = 1/2": [115, 115, 130, 130, 138, 138, 155, 155, 161, 161, 175, 175, 185, 185, 190, 190, 196, 196, 206, 206, 211, 211, 226, 226, 232, 232, 251, 251, 266, 266, 284, 284, 293, 293, 296, 296, 348, 348, 363, 363, 369, 369, 376, 376, 383, 383, 385, 385]}, "(0, 0, ζ)": {"ζ = 0": [0, 0, 0, 98, 102, 115, 123, 143, 149, 162, 165, 174, 176, 180, 186, 188, 194, 200, 201, 210, 220, 221, 223, 227, 242, 251, 256, 258, 274, 284, 286, 296, 299, 300, 300, 311, 319, 325, 325, 328, 328, 335, 371, 375, 389, 393, 401, 402], "ζ = 1/4*": [29, 33, 44, 80, 94, 115, 120, 141, 146, 165, 169, 174, 175, 182, 187, 188, 194, 195, 208, 215, 219, 223, 223, 226, 242, 246, 250, 263, 274, 286, 287, 295, 299, 299, 300, 311, 320, 325, 325, 327, 328, 335, 370, 375, 391, 394, 400, 402], "ζ = 1/2": [55, 59, 64, 66, 85, 86, 123, 137, 159, 164, 166, 173, 175, 185, 186, 189, 193, 194, 211, 218, 223, 224, 224, 232, 233, 242, 248, 265, 274, 286, 292, 293, 298, 299, 299, 311, 321, 325, 325, 325, 328, 335, 370, 375, 394, 394, 400, 400]}}, "density_of_states": {"bin_width_cm-1": 25, "percent_of_modes": [0, 0, 1, 2, 6, 9, 9, 10, 11, 9, 6, 9, 5, 6, 8, 9, 0]}, "mean_frequency_cm-1": 242, "mean_frequency_by_element_cm-1": {"Ni": 207, "Ge": 190, "Si": 305}, "debye_temperature_of_the_mean_frequency_K": 464, "widest_gap_cm-1": 0, "zero_point_energy_meV_per_atom": 45.0, "vibrational_free_energy_meV_per_atom": {"50 K": 45, "100 K": 43, "200 K": 32, "298 K": 11, "600 K": -94, "1000 K": -292}, "vibrational_entropy_J_per_K_mol_atoms": {"50 K": 1.1, "100 K": 5.7, "200 K": 16.3, "298 K": 24.6, "600 K": 40.9, "1000 K": 53.4}, "isochoric_heat_capacity_J_per_K_mol_atoms": {"50 K": 3.1, "100 K": 10.9, "200 K": 19.2, "298 K": 22.1, "600 K": 24.2, "1000 K": 24.7}, "isochoric_specific_heat_at_298_K_J_per_g_K": 0.45, "mean_on_site_force_constant_N_per_m": {"Ni": 166, "Ge": 174, "Si": 165}, "rms_displacement_along_one_axis_at_298_K_Å": {"Ni": 0.069, "Ge": 0.069, "Si": 0.072}, "rms_displacement_along_one_axis_at_0_K_Å": {"Ni": 0.04, "Ge": 0.038, "Si": 0.047}, "rms_displacement_by_axis_at_298_K_Å": {"Ni": {"a": 0.065, "b": 0.076, "c": 0.066}, "Ge": {"a": 0.068, "b": 0.069, "c": 0.07}, "Si": {"a": 0.071, "b": 0.071, "c": 0.073}}}, "ground_state": {"method": "r²SCAN", "program": "dft", "energy_above_hull_meV_per_atom": 23, "magnetic_order": "none"}, "notes_on_the_results": {"notes": ["The zone's boundary is listed only where a wave doubles the cell. The softest mode there has 55% of its kinetic energy on Ni, 29% on Ge and 16% on Si, and moves the atoms mostly along b.", "The spectrum has no gap wider than 6 cm⁻¹."]}, "run_times": {"this_property": ["r²SCAN single point, 177 runs: from 22 s (16 atoms, 384 k-points) to 5.4 min (64 atoms, 96 k-points) on 16 vCPUs, summing to 6.1 h.", "phonopy, phonon spectrum and thermal properties from given force constants (16 atoms): 2 s on 4 vCPUs (Intel Xeon).", "phonopy, phonon density of states from given force constants (16 atoms): 2 s on 4 vCPUs (Intel Xeon).", "phonopy, phonon dispersion from given force constants (16 atoms): 1 s on 4 vCPUs (AMD EPYC).", "Together these used 97 vCPU-hours."]}}